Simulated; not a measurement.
{"formula": "CrSb(SeO3)4", "space_group": "P2_1/c", "property": "electric field gradients and quadrupole couplings", "method": {"name": "r²SCAN+U (U = 1 eV on Cr)", "program": "dft", "known_error": "In our tests on 74 crystals, none a known magnet or with a U, 83 quadrupole couplings lay typically 10% from the measured ones, but small ones can be far off, and in four salts with nearly degenerate d orbitals Fe's Mössbauer splittings were mostly 1.6 to 3 times too large."}, "notes": ["The gradients are for atoms at rest. Vzz is the tensor's principal value of largest size. A coupling is the size of eQVzz/h, for the isotope's tabulated quadrupole moment Q (Stone, IAEA, INDC(NDS)-0833, 2021). A site's number counts its element's sites in the structure's order.", "Spin–orbit coupling is left out, which can move the gradients at and beside Sb. In our tests it moved some heavy elements' by next to nothing, and Bi's in Bi₂Se₃ by over half.", "The gradients are those of the magnetic state, whose order, uneven filling of the orbitals or slight distortion can give a site a gradient or an asymmetry that the structure's symmetry forbids. Where it makes a site's atoms differ, the largest is given. An NQR line leaves out the hyperfine field of that order, which would split it.", "The remaining notes are on the crystal's structure and ground state.", "In our tests on oxides, the gap in r²SCAN with a U missed measured ones by 0.5 eV on average, and was about as often too wide as too narrow.", "r²SCAN+U can choose the wrong magnetic order, or give one to a crystal that really has none."], "structure": {"cell": {"a": 7.985, "b": 8.073, "c": 8.048, "beta": 90.57}, "sites": [["Cr", "2a", 0, 0, 0], ["Sb", "2d", 0.5, 0, 0.5], ["Se", "4e", 0.1571, 0.1714, 0.3272], ["Se", "4e", 0.3219, 0.6657, 0.337], ["O", "4e", 0.0222, 0.0351, 0.2414], ["O", "4e", 0.0334, 0.2405, 0.9696], ["O", "4e", 0.2446, 0.5363, 0.4775], ["O", "4e", 0.2582, 0.0266, 0.4622], ["O", "4e", 0.4614, 0.5301, 0.2425], ["O", "4e", 0.4745, 0.7422, 0.9642]], "relaxed_in": "r²SCAN+U (U = 1 eV on Cr)", "starting_structure": "a guess, made by putting other elements into another crystal's structure, and relaxing or resizing it with learned potentials"}, "values": {"sites": {"Cr": {"Vzz_1e21_V_per_m2": 1.16, "asymmetry": 0.41, "isotope": "53Cr", "quadrupole_coupling_size_MHz": 4.2, "highest_NQR_line_MHz": 2.16}, "Sb": {"Vzz_1e21_V_per_m2": -5.48, "asymmetry": 0.36, "Vzz_axis": "towards a neighbouring O", "isotope": "121Sb", "quadrupole_coupling_size_MHz": 72.0, "highest_NQR_line_MHz": 21.1}, "Se1": {"Vzz_1e21_V_per_m2": -34.7, "asymmetry": 0.38}, "Se2": {"Vzz_1e21_V_per_m2": -35.4, "asymmetry": 0.2}, "O1": {"Vzz_1e21_V_per_m2": 14.3, "asymmetry": 0.2, "isotope": "17O", "quadrupole_coupling_size_MHz": 8.84, "highest_NQR_line_MHz": 2.63}, "O2": {"Vzz_1e21_V_per_m2": 14.3, "asymmetry": 0.23, "isotope": "17O", "quadrupole_coupling_size_MHz": 8.86, "highest_NQR_line_MHz": 2.63}, "O3": {"Vzz_1e21_V_per_m2": 14.6, "asymmetry": 0.18, "isotope": "17O", "quadrupole_coupling_size_MHz": 9.03, "highest_NQR_line_MHz": 2.69}, "O4": {"Vzz_1e21_V_per_m2": 14.1, "asymmetry": 0.66, "isotope": "17O", "quadrupole_coupling_size_MHz": 8.71, "highest_NQR_line_MHz": 2.44}, "O5": {"Vzz_1e21_V_per_m2": 14.6, "asymmetry": 0.55, "isotope": "17O", "quadrupole_coupling_size_MHz": 9.03, "highest_NQR_line_MHz": 2.57}, "O6": {"Vzz_1e21_V_per_m2": 14.3, "asymmetry": 0.6, "isotope": "17O", "quadrupole_coupling_size_MHz": 8.87, "highest_NQR_line_MHz": 2.51}}}, "ground_state": {"method": "r²SCAN+U", "program": "dft", "energy_above_hull_meV_per_atom": 0, "magnetic_order": "antiferromagnetic"}, "notes_on_the_results": {"notes": ["By Löwdin's projections, Sb's p orbital along the axis of Vzz holds 0.58 electrons, and the two across it 0.58 each on average. These counts move charge from anions to cations, so they compare only between sites with like neighbours, and to about 0.03 electron. In our tests an imbalance of under 0.2 electron followed the gradient poorly."]}, "run_times": {"this_property": ["r²SCAN+U single point with electric field gradients (36 atoms, 90 k-points, spin-polarised): 2.9 min on 16 vCPUs (Intel Xeon).", "r²SCAN+U single point (36 atoms, 90 k-points, spin-polarised): 74 s on 16 vCPUs (AMD EPYC).", "Together these used 66 vCPU-minutes."]}}